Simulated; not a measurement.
{"formula": "La5AuIn2", "space_group": "Pbam", "property": "relaxed structure and formation energy", "method": {"name": "r²SCAN", "program": "our DFT code", "known_error": "On alloys and other crystals with few anions or none in our tests, it missed measured formation enthalpies by 0.05 eV per atom and volumes by 1.5% on average. Its competing phases and elements may have used any of our builds. Put on one zero, their energies agreed within 0.13 meV per atom in nine of ten, but about one magnetic run in fifty ended in another state."}, "notes": ["A learned potential took the relaxation's first steps, and DFT finished it. No distortion of lower symmetry was looked for, except any that an order of spins or orbitals brings, so the crystal may be unstable against one.", "The values with spin–orbit coupling rest on a further run, with no atom moved. All the others leave it out. In our tests on six compounds, our DFT code and VASP differed by 0.01 eV per atom on average in the coupling's effect on the formation energy.", "The hull is built from a list of measured and predicted phases of these elements, in the same method. Most of those were relaxed by a learned potential and then loosely by DFT, which in a few left the potential's cell as it was.", "In our tests the cohesive energies of 22 transition metals missed by 0.4 eV per atom on average, and a compound carries its elements' errors in proportion.", "The states at the Fermi level are averaged over about 0.1 eV.", "A label such as La1 counts that element's sites, in the structure's order.", "The formation energy is relative to double hcp La, fcc Au and tetragonal In.", "Our list of phases has no other structure of this formula, so none was compared."], "structure": {"cell": {"a": 7.116, "b": 13.609, "c": 5.302}, "sites": [["La", "2a", 0, 0, 0], ["La", "4g", 0.1295, 0.2822, 0], ["La", "4h", 0.1536, 0.5909, 0.5], ["Au", "2c", 0, 0.5, 0], ["In", "4h", 0.1119, 0.8467, 0.5]], "relaxed_in": "r²SCAN", "before_relaxation": {"source": "a calculated one from the Alexandria database", "space_group": "Pbam", "cell": {"a": 7.017, "b": 13.598, "c": 5.337}, "sites": [["La", "2a", 0, 0, 0], ["La", "4g", 0.1216, 0.28, 0], ["La", "4h", 0.1578, 0.5948, 0.5], ["Au", "2c", 0, 0.5, 0], ["In", "4h", 0.1234, 0.8493, 0.5]]}}, "values": {"formation_energy_eV_per_atom": -0.563, "energy_above_hull_meV_per_atom": 34, "cohesive_energy_eV_per_atom": 4.05, "band_gap_eV": 0.0, "states_at_fermi_level_per_eV_per_atom": 1.09, "unenhanced_sommerfeld_coefficient_mJ_per_K2_per_mol_of_atoms": 2.58, "density_g_per_cm3": 7.25, "volume_Å3_per_atom": 32.09, "magnetic_order": "none", "formation_energy_with_spin_orbit_eV_per_atom": -0.574, "band_gap_with_spin_orbit_eV": 0.0, "states_at_fermi_level_with_spin_orbit_per_eV_per_atom": 1.05, "dimensions_of_bonding": 3, "is_polar": false, "nearest_neighbours_Å": {"La–Au": 3.1, "La–In": 3.34}, "neighbours": {"La1": "4 In at 3.47 Å, 2 Au at 3.56 Å and 8 La (4 at 3.83, 2 at 3.95 and 2 at 3.97 Å)", "La2": "1 Au at 3.10 Å, 4 In (2 at 3.34 and 2 at 3.61 Å) and 8 La at 3.66 to 4.02 Å", "La3": "2 Au at 3.12 Å, 7 La (1 at 3.30 and 6 at 3.75 to 4.02 Å) and 4 In at 3.37 to 3.95 Å", "Au": "8 La (2 at 3.10, 4 at 3.12 and 2 at 3.56 Å) [cube]", "In": "10 La at 3.34 to 3.95 Å"}, "lowest_mixture_of_other_formulas": [{"formula": "La5In3", "space_group": "I4/mcm", "share_of_atoms": 0.667, "formation_energy_eV_per_atom": -0.547, "structure_is_by_analogy": true}, {"formula": "La2Au", "space_group": "Pnma", "share_of_atoms": 0.25, "formation_energy_eV_per_atom": -0.632, "structure_is_from": "the Materials Project"}, {"formula": "LaAu", "space_group": "Cmcm", "share_of_atoms": 0.083, "formation_energy_eV_per_atom": -0.9, "structure_is_from": "the Materials Project"}], "energy_above_that_mixture_meV_per_atom": 34}, "notes_on_the_results": {"notes": ["No lower state came from starting with parallel or opposed spins."]}, "run_times": {"relaxation_and_ground_state": ["The learned potential PET-MAD, first guess at the structure, which DFT may not use (16 atoms): 18 s on 4 vCPUs (Intel Xeon).", "Our DFT code, r²SCAN single point, 18 runs (16 atoms): from 14 s (60 k-points, light settings) to 2.5 min (60 k-points, spin-polarised, light settings) on 4 vCPUs, summing to 19 min.", "Our DFT code, r²SCAN relaxation (16 atoms, 80 k-points, 6 steps): 66 s on 4 vCPUs (AMD EPYC 9R45).", "Our DFT code, r²SCAN single point with band energies (16 atoms, 108 k-points, bands at 118 k-points): 2.1 min on 4 vCPUs (Intel Xeon 6975P-C).", "Our DFT code, r²SCAN single point with density of states (16 atoms, 48 k-points, 384-point k-mesh for the density of states): 67 s on 4 vCPUs (Intel Xeon 6975P-C).", "Our DFT code, r²SCAN+SOC single point with density of states (16 atoms, 48 k-points, 384-point k-mesh for the density of states): 6 s on one H100 GPU.", "Together these used 96 vCPU-minutes and 6 s of an H100."]}}